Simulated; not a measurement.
{"formula": "LiHgCl3", "space_group": "Cmc2_1", "property": "relaxed structure and formation energy", "method": {"name": "r²SCAN+rVV10", "program": "dft", "known_error": "On layered crystals in our tests, it missed measured formation enthalpies by 0.08 eV per atom and volumes by 1.9% on average. Its competing phases and elements may have used any of our builds. Put on one zero, their energies agreed within 0.13 meV per atom in nine of ten, but about one magnetic run in fifty ended in another state."}, "notes": ["A learned potential took the relaxation's first steps, and DFT finished it. No distortion of lower symmetry was looked for, except any that an order of spins or orbitals brings, so the crystal may be unstable against one.", "The values with spin–orbit coupling rest on a further run, with no atom moved. All the others leave it out.", "The hull is built from a list of measured and predicted phases of these elements, in the same method. Most of those were relaxed by a learned potential and then loosely by DFT, which in a few left the potential's cell as it was.", "A label such as Cl1 counts that element's sites, in the structure's order.", "The formation energy is relative to bcc Li, solid Hg and Cl₂ molecules.", "Our list of phases has no other structure of this formula, so none was compared.", "The gap of a halide in r²SCAN+rVV10 is typically 25 to 35% too narrow, by our tests."], "structure": {"cell": {"a": 4.352, "b": 17.495, "c": 6.192}, "sites": [["Li", "4a", 0, 0.1182, 0], ["Hg", "4a", 0, 0.3496, 0.039], ["Cl", "4a", 0, 0.0857, 0.3653], ["Cl", "4a", 0, 0.2384, 0.7954], ["Cl", "4a", 0, 0.4231, 0.3769]], "relaxed_in": "r²SCAN+rVV10", "before_relaxation": {"source": "a calculated one from the Alexandria database", "space_group": "Cmc2_1", "cell": {"a": 4.261, "b": 19.514, "c": 6.532}, "sites": [["Li", "4a", 0, 0.1309, 0], ["Hg", "4a", 0, 0.3452, 0.0324], ["Cl", "4a", 0, 0.095, 0.3463], ["Cl", "4a", 0, 0.2402, 0.8205], ["Cl", "4a", 0, 0.4114, 0.3549]]}}, "values": {"formation_energy_eV_per_atom": -1.311, "energy_above_hull_meV_per_atom": 46, "cohesive_energy_eV_per_atom": 2.57, "band_gap_eV": 2.41, "gap_is_direct": true, "least_direct_gap_eV": 2.41, "density_g_per_cm3": 4.42, "volume_Å3_per_atom": 23.57, "magnetic_order": "none", "formation_energy_with_spin_orbit_eV_per_atom": -1.306, "band_gap_with_spin_orbit_eV": 2.38, "least_direct_gap_with_spin_orbit_eV": 2.38, "dimensions_of_bonding": 2, "is_polar": true, "nearest_neighbours_Å": {"Li–Cl": 2.33, "Hg–Cl": 2.46}, "neighbours": {"Li": "4 Cl (1 at 2.33, 2 at 2.42 and 1 at 2.45 Å) [LiCl₄, with angles of 95, 103, 128 and 135°]", "Hg": "6 Cl (2 at 2.46, 2 at 2.68 and 2 at 3.10 Å)", "Cl1": "1 Li at 2.33 Å and 2 Hg at 2.68 Å", "Cl2": "1 Li at 2.45 Å and 3 Hg (1 at 2.46 and 2 at 3.10 Å)", "Cl3": "2 Li at 2.42 Å and 1 Hg at 2.46 Å"}, "shortest_distances_of_other_pairs_Å": {"Li–Hg": 3.63}, "lowest_mixture_of_other_formulas": [{"formula": "HgCl2", "space_group": "Pnma", "share_of_atoms": 0.6, "formation_energy_eV_per_atom": -0.845, "structure_is_from": "the Materials Project"}, {"formula": "LiCl", "space_group": "Fm-3m", "share_of_atoms": 0.4, "formation_energy_eV_per_atom": -2.126, "structure_is_from": "the Materials Project"}], "energy_above_that_mixture_meV_per_atom": 46}, "notes_on_the_results": {"notes": ["Through its 4 Cl, Li shares edges with 2 Hg, and corners with 2 Li (Li–Cl–Li 128°) and 3 Hg. Through its 6 Cl, Hg shares edges with 2 Li and 2 Hg, and corners with 3 Li and 4 Hg (Hg–Cl–Hg 135°).", "The strongest bonds, judged by their lengths, form layers, and the shortest contact between those is Cl–Cl at 3.58 Å.", "No moments survive from a start with parallel spins.", "The band gap is direct, at Γ."]}, "run_times": {"relaxation_and_ground_state": ["The learned potential PET-MAD, first guess at the structure, which DFT may not use (10 atoms): 15 s on 4 vCPUs (AMD EPYC).", "r²SCAN+rVV10 single point, 2 runs (10 atoms, 36 k-points): 10 s and 21 s (spin-polarised) on 4 vCPUs (Intel Xeon).", "r²SCAN+rVV10 relaxation (10 atoms, 36 k-points, 13 steps): 56 s on 4 vCPUs (Intel Xeon).", "r²SCAN+rVV10 relaxation (10 atoms, 162 k-points, 2 steps): 11 s on 16 vCPUs (Intel Xeon).", "r²SCAN+rVV10 single point with band energies (10 atoms, 48 k-points, bands at 66 k-points): 13 s on 16 vCPUs (Intel Xeon).", "r²SCAN+rVV10 single point with band energies (10 atoms, 48 k-points, bands at 13 k-points): 15 s on 4 vCPUs (Intel Xeon).", "r²SCAN+rVV10+SOC single point with band energies (10 atoms, 36 k-points, bands at 8 k-points): 10 s on 16 vCPUs (Intel Xeon).", "Together these used 17 vCPU-minutes."]}}